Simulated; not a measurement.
{"formula": "RbTiO(PO4)", "space_group": "Pna2_1", "property": "doping limits", "method": {"name": "r²SCAN supercells of the charged native defects, at one k-point, corrected for their size, and set against HSE06's band edges", "program": "VASP 6.6.1, with our DFT code for the band edges and the permittivity, and pydefect 0.10.1 for the correction", "known_error": "Where two crystals' limits differed by 0.75 eV or more, the one with the lower value had reached the higher measured carrier density in 26 of 26 p-type pairs, mostly against three oxides, and 36 of 47 n-type ones, and in wide gaps the limits can be too hopeful by 0.7 eV or more."}, "notes": ["The limits are from vacancies of Rb, Ti, P and O; the vacancy of a whole PO₄ ion; interstitial Rb, Ti, P and O; the antisites O on Rb, O on Ti, O on P, Rb on O, Ti on O, Ti on Rb, P on O, P on Ti and Ti on P. Of the sites of O, only three were calculated. Net charges are in brackets, with any spin. With its electrons paired, each is taken at its usual charges, or, if it has none, at growing charges of both signs, up to one that is too great for it, and beyond 4 only as far as its ions' full charges lead. Unpaired electrons are tried where one of those states has a level for them. A listed state needn't be the defect's stable one anywhere in the gap, and at a high charge may include carriers that the host traps beside it. No molecular ion was calculated as an interstitial. The supercell has 128 atoms, and its images lie 12.4 Å apart. There, at one mean-value k-point, away from Γ, VASP relaxed 188 defect structures with PBEsol, and then, with r²SCAN, each defect's best at each charge that it held. A relaxation stops, often at its first step in the second functional, once it is predicted to gain under 4 meV more in the first or 8 meV in the second, and that gain is counted. One that runs out of steps may have up to 50 meV left. The size correction (after Kumagai and Oba) uses a static permittivity of 13 to 28 by axis.", "A limit is the Fermi level at which the first of these native defects costs nothing, and says nothing of whether a dopant dissolves or is shallow.", "Aligned by the mean electrostatic potential, HSE06's valence-band top lies 0.77 eV below r²SCAN's, and its conduction-band bottom 0.50 eV above r²SCAN's, whose gap is 3.52 eV with the supercell's settings. HSE06 can make a gap this wide too narrow, and both limits too hopeful. In our tests the limits were up to 0.7 eV too hopeful in main-group oxides and nitrides, and the gaps fell shortest in salts, while those of titanates and a tantalate were about right. The chemical potentials are bounded by the crystal's competing phases, calculated in our DFT code with r²SCAN at 0 K, and by O₂ at 1000 K and 1 bar, with free energies from CODATA and the NIST-JANAF tables. Any lower form of its own formula is ignored.", "The remaining notes are on the crystal's structure and ground state.", "In a wide-gap oxide of Ti, V, Nb, Ta, Mo or W, the gap in r²SCAN is typically 0 to 15% below the measured edge of absorption, by our tests."], "caution": "Some of these results are doubtful; see the notes after them.", "values": {"host_band_gap_eV": 4.79, "p_type_limit_above_valence_band_eV": null, "n_type_limit_below_conduction_band_eV": -0.27, "growth_for_these_limits": "the best for each doping", "are_only_lower_bounds": true}, "structure": {"cell": {"a": 12.981, "b": 6.525, "c": 10.551}, "sites": [["Rb", "4a", 0.1064, 0.1912, 0], ["Rb", "4a", 0.1165, 0.7828, 0.2487], ["Ti", "4a", 0.1287, 0.4986, 0.5675], ["Ti", "4a", 0.2466, 0.7622, 0.817], ["P", "4a", 0.0004, 0.3351, 0.3123], ["P", "4a", 0.1799, 0.0029, 0.5602], ["O", "4a", 0.0138, 0.4804, 0.4244], ["O", "4a", 0.0139, 0.5388, 0.6894], ["O", "4a", 0.095, 0.8035, 0.8337], ["O", "4a", 0.0978, 0.203, 0.292], ["O", "4a", 0.1133, 0.1922, 0.5887], ["O", "4a", 0.1141, 0.8136, 0.5301], ["O", "4a", 0.2208, 0.4589, 0.4306], ["O", "4a", 0.2227, 0.5511, 0.6837], ["O", "4a", 0.249, 0.4596, 0.1742], ["O", "4a", 0.2488, 0.5438, 0.9449]], "relaxed_in": "r²SCAN", "starting_structure": "a measured one from the Crystallography Open Database"}, "ground_state": {"method": "r²SCAN", "program": "our DFT code", "energy_above_hull_meV_per_atom": 0, "magnetic_order": "none"}, "notes_on_the_results": {"notes": ["p-type limit: not settled, since a calculation gave no energy for interstitial Ti (4+), which might pin first. The structures that did settle put it at 1.71 eV or more, counted from the valence-band top into the gap. With the Fermi level at that value, the O vacancy (2+) costs nothing. This is with chemical potentials, counted from the elements at 0 K, of −2.55 eV for Rb, −7.91 eV for Ti, −6.80 eV for P and −1.10 eV for O, in equilibrium with O₂ gas at 1000 K and 1 bar, solid Rb₂Ti₆O₁₃ from the Materials Project and solid Rb₃PO₄ from the Materials Project.", "In that growth, with the Fermi level at the valence-band top, the formation energies, in the order in which the donors would pin it, are −3.43 eV for the O vacancy (2+), −5.11 eV for the PO₄ vacancy (3+), −1.46 eV for interstitial Rb (+), −4.36 eV for Rb on O (3+), −5.03 eV for Rb on O (4+, spin 1/2), −7.00 eV for Ti on O (6+), −4.97 eV for Ti on O (5+, spin 1/2), −2.71 eV for Ti on Rb (3+), −1.20 eV for Ti on O (4+), −1.40 eV for P on O (5+), −0.20 eV for Rb on O (2+, spin 1/2), −0.11 eV for Ti on Rb (2+, spin 1/2), 0.09 eV for interstitial P (3+), 0.18 eV for the O vacancy (+, spin 1/2), 1.49 eV for P on O (4+, spin 1/2), 1.47 eV for Ti on O (3+, spin 1/2), 4.15 eV for O on Ti (4+), 3.24 eV for P on O (3+), 1.22 eV for P on Ti (+), 4.05 eV for O on P (3+, spin 1), 4.89 eV for O on Ti (3+, spin 1/2), 3.59 eV for interstitial P (2+, spin 1/2), 4.37 eV for O on P (2+, spin 1/2), 2.35 eV for Rb on O (+), 5.40 eV for Ti on O (2+, spin 1), 5.59 eV for O on Ti (2+), 3.23 eV for O on Rb (+), 6.71 eV for P on O (2+, spin 1/2), 5.71 eV for O on P (+), 6.32 eV for O on Ti (+, spin 1/2), 8.92 eV for P on O (+) and 9.16 eV for Ti on O (+, spin 1/2). For P on O (7+) there is only a rough estimate from PBEsol, by which it would pin the Fermi level later. Around the O vacancy (2+), its 2 nearest Ti (at first 1.76 to 1.99 Å away) move about 0.35 Å outwards.", "n-type limit: −0.27 eV, counted from the conduction-band bottom into the gap, and so inside the band. Only with the Fermi level there would Ti on P (−) and the Rb vacancy (−) cost nothing. In a gap this wide, the error in that edge leaves it open whether n-type doping is hindered. This is in the growth that favours n-type doping most, with chemical potentials, counted from the elements at 0 K, of −1.28 eV for Rb, −2.77 eV for Ti, −0.20 eV for P and −3.70 eV for O, in equilibrium with solid Rb₃P₇ (structure by analogy) and solid Rb₃PO₄ from the Materials Project. The limit depends on how stable solid Rb₃P₇ really is, for which only a predicted structure was used.", "In that growth, with the Fermi level at the conduction-band bottom, the formation energies, in the order in which the acceptors would pin it, are 0.27 eV for Ti on P (−), 0.27 eV for the Rb vacancy (−), 2.98 eV for the Ti vacancy (4−), 3.90 eV for the P vacancy (5−), 2.79 eV for O on Rb (3−), 2.23 eV for interstitial O (2−), 5.57 eV for the P vacancy (4−, spin 1/2), 1.40 eV for P on O (−), 8.37 eV for O on P (5−), 5.17 eV for the Ti vacancy (3−, spin 1/2), 8.33 eV for O on Ti (4−), 4.37 eV for O on Rb (2−, spin 1/2), 9.27 eV for O on P (4−, spin 1/2), 8.93 eV for O on Ti (3−, spin 1/2), 10.44 eV for O on P (3−), 4.12 eV for interstitial O (−, spin 1/2), 5.08 eV for O on Rb (−), 10.68 eV for O on Ti (2−), 11.99 eV for O on P (2−, spin 1/2), 12.87 eV for O on Ti (−, spin 1/2) and 14.87 eV for O on P (−). Ti on P (−) has 4 O at 1.79 to 1.82 Å, where P had 4 O at 1.54 Å.", "Interstitial P (5+), interstitial P (4+), O on Rb (3+), O on Rb (2+) and O on P (4+) are left out, since each doesn't hold that charge here, and takes electrons from the valence band or from distant atoms. O on Ti (6−), O on Ti (5−), O on P (7−), O on P (6−), Rb on O (−), Ti on O (2−), Ti on O (−), P on O (3−) and P on O (2−) are left out, since each doesn't hold that charge here, and gives electrons to the conduction band or to distant atoms. Whether a defect holds a charge was tested only in PBEsol or r²SCAN, so a state that is left out might be held with the Fermi level between r²SCAN's band edge and HSE06's. The n-type limit lies beyond r²SCAN's own band edge, so such a state could pin the Fermi level sooner. One of the runs for each of O on Rb (3−), O on Ti (4−), O on Ti (6−), O on P (5−) and P on O (−) gave no usable energy, so a cheaper form may have been missed. A hole or an electron in a wide orbital that is made of a band's own states is taken to move with that band's edge from r²SCAN to HSE06. The formation energies above include that change, which is 0.50 eV for interstitial P (2+, spin 1/2) and 0.77 eV for O on Ti (3+, spin 1/2).", "A self-trapped electron in the perfect crystal, which isn't counted here, costs nothing with the Fermi level 0.80 eV below the conduction-band bottom, so by this method it pins the Fermi level there first."]}, "run_times": {"this_property": ["Our DFT code, r²SCAN single point (64 atoms, 12 k-points): 22 s on 4 vCPUs (AMD EPYC).", "Our DFT code, HSE06 single point (64 atoms, 8 k-points): 4.4 min on 32 vCPUs (Intel Xeon).", "Our DFT code, r²SCAN single point with band energies (64 atoms, 45 k-points, bands at 4 k-points): 23 s on 16 vCPUs (AMD EPYC).", "Our DFT code, r²SCAN DFPT Γ-point phonons, permittivity and Born charges with their ground state (64 atoms, 12 k-points, further k-points of its own for the field's response): 13 min on 16 vCPUs (Intel Xeon).", "pydefect, finite-size charge corrections, 235 runs: 2 to 5 s each on 4 vCPUs, summing to 8.8 min.", "Its runs, timed or not, include those on the perfect crystal, and any on an element, but not those behind its hull of competing phases."]}}